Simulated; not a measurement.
{"formula": "VO(PO4)", "space_group": "Pnma", "property": "electronic permittivity and Born charges", "method": {"name": "HSE06 perturbation theory, with the ions held, on the structure from r²SCAN", "program": "dft", "known_error": "In our tests of HSE06 on 19 crystals without moments, the electronic permittivity was typically 2% from the measured one, and at worst 35% too low."}, "notes": ["The indices and the reflectance, at normal incidence, hold well below the gap and above the vibrations, and the polarisability is by Clausius and Mossotti's relation. A single permittivity is a mean over directions, and the single index and the reflectance follow from the mean electronic permittivity. The principal indices are listed lowest first, and the birefringence is their spread.", "Tensors have x along a and y in the plane of a and b, and a Born tensor is that of the atom at its site's listed position, with a row for each direction of the field. An element's sites are numbered in the structure's order.", "The structure's stability wasn't tested in HSE06.", "The remaining notes are on the crystal's structure and ground state.", "In our tests on thirteen oxides of pentavalent V, the gap in r²SCAN was from 13% narrower than the measured one to 30% wider, and more often wider."], "structure": {"cell": {"a": 7.654, "b": 6.151, "c": 7.08}, "sites": [["V", "4c", 0.1735, 0.25, 0.232], ["P", "4c", 0.3803, 0.25, 0.618], ["O", "4c", 0.0485, 0.25, 0.9978], ["O", "4c", 0.2177, 0.25, 0.4875], ["O", "4c", 0.3658, 0.25, 0.1545], ["O", "8d", 0.1258, 0.5503, 0.246]], "relaxed_in": "r²SCAN", "starting_structure": "a measured one from the Crystallography Open Database"}, "values": {"electronic_permittivity": 3.68, "refractive_index": 1.92, "principal_refractive_indices": [1.86, 1.888, 2.005], "birefringence": 0.145, "reflectance_below_the_gap": 0.099, "electronic_polarisability_Å3_per_formula_unit": 9.39, "electronic_permittivity_tensor": [[3.46, 0, 0], [0, 4.02, 0], [0, 0, 3.57]], "born_charges_e": [{"site": "V", "mean": 5.02, "tensor": [[4.54, 0, 1.55], [0, 5.91, 0], [1.0, 0, 4.6]]}, {"site": "P", "mean": 4.98, "tensor": [[4.4, 0, -0.29], [0, 5.79, 0], [0.84, 0, 4.76]]}, {"site": "O1", "mean": -2.11, "tensor": [[-2.69, 0, -1.67], [0, -1.35, 0], [-1.11, 0, -2.29]]}, {"site": "O2", "mean": -2.18, "tensor": [[-1.77, 0, -1.42], [0, -1.22, 0], [-1.47, 0, -3.54]]}, {"site": "O3", "mean": -1.09, "tensor": [[-2.37, 0, 0.3], [0, -0.46, 0], [-0.01, 0, -0.43]]}, {"site": "O4", "mean": -2.31, "tensor": [[-1.05, 0.28, -0.26], [0.39, -4.34, 0.83], [-0.03, 1.04, -1.54]]}]}, "ground_state": {"method": "r²SCAN", "program": "dft", "energy_above_hull_meV_per_atom": 0, "magnetic_order": "none"}, "run_times": {"this_property": ["HSE06 single point (28 atoms, 3×3×3 k-mesh): 16 s on 16 vCPUs (AMD EPYC).", "HSE06 DFPT permittivity and Born charges with their ground state (28 atoms, 3×3×3 k-mesh, further k-points of its own for the field's response): 55 s on 32 vCPUs (AMD EPYC).", "Together these used 34 vCPU-minutes."]}}